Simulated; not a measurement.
{"formula": "Li2UNpN4", "space_group": "I-4m2", "property": "phonon spectrum", "method": {"name": "harmonic phonons by finite displacements in r²SCAN", "program": "The DFT code for the forces and phonopy 4.13 for the interpolation, with our own scripts for the force constants and sums", "known_error": "Our tests against measurement had no spectrum whose electrons changed their state."}, "notes": ["Wavevectors q are in the reciprocal axes of the conventional cell.", "The vibrations are calculated without spin–orbit coupling, which can shift them with such heavy atoms.", "We haven't tested the vibrations of any compound of Np, Pu, Am or Cm against measurement.", "The remaining notes are on the crystal's structure and ground state.", "A partly filled 5f shell has several states in r²SCAN, and a calculation can end in one that is up to 0.1 eV per atom above the lowest, with another gap and another ranking of the magnetic orders. In our tests against measurement, r²SCAN bound U₂N₃ too strongly, by 0.12 to 0.15 eV per atom, though it had UN's formation energy right.", "The ground state's moments on neptunium are the spins alone, without the orbital moments that spin–orbit coupling brings. The real moments on neptunium, and their order, may be quite different, or they may vanish.", "r²SCAN puts the filled 5f levels of neptunium too high and the empty ones too low, so the real gap may be much wider than r²SCAN's.", "The ground state's two gaps alone don't show whether spin–orbit coupling has inverted the bands.", "With spin–orbit coupling a gap in r²SCAN is usually too narrow, unless the bands are inverted, so it needn't be nearer the real one than the gap without.", "r²SCAN can choose the wrong magnetic order, or give one to a crystal that really has none."], "caution": "Some of these results are doubtful; see the notes after them.", "structure": {"cell": {"a": 4.389, "c": 10.948}, "sites": [["Li", "2a", 0, 0, 0], ["Li", "2c", 0, 0.5, 0.25], ["U", "2b", 0, 0, 0.5], ["Np", "2d", 0, 0.5, 0.75], ["N", "4e", 0, 0, 0.2993], ["N", "4f", 0, 0.5, 0.5306]], "relaxed_in": "r²SCAN", "starting_structure": "a calculated one from the Alexandria database"}, "values": {"has_imaginary_modes": null, "highest_frequency_cm-1": null, "mean_frequency_cm-1": null, "zero_point_energy_meV_per_atom": null, "vibrational_entropy_J_per_K_mol_atoms": null, "isochoric_heat_capacity_J_per_K_mol_atoms": null}, "ground_state": {"method": "r²SCAN", "program": "dft", "energy_above_hull_meV_per_atom": 8, "magnetic_order": "antiferromagnetic"}, "notes_on_the_results": {"notes": ["The spectrum isn't settled, since shifts of the atoms by about 0.003 Å changed the energy or the moments by more than harmonic forces allow.", "So the following numbers, which the forces give all the same, don't count as values. They may be far off, and show neither that the crystal is stable nor that it would distort. They were found by frozen waves at 5 distinct wavevectors, interpolated by phonopy from a superlattice that is at least 8 Å across. Its magnetic state has less symmetry than its space group, as has any distortion that comes with it, which can split modes, and where it makes two kinds of one named point, the softer is listed. The lowest mode is 58 cm⁻¹ at the zone-boundary point q = (0, 0, 1).", "At Γ the optical modes are at 126 (×2), 171, 206, 216, 247, 248, 302, 302, 339, 351, 351, 361, 361, 369, 449, 449, 451, 466, 467 and 488 cm⁻¹. That is without the field of a longitudinal wave, with which the highest is 680 cm⁻¹. The whole spectrum's top is 713 cm⁻¹.", "On the zone's boundary, where a wave doubles the cell, the lowest mode at each point is 58 cm⁻¹ at q = (0, 0, 1), 74 cm⁻¹ at q = (1/2, 0, 1/2) and 91 cm⁻¹ at q = (1/2, 1/2, 0). The softest has 46% of its kinetic energy on U and 45% on Np, and moves the atoms mostly perpendicular to c.", "With every imaginary mode taken as a real one of the same size, the sums over the zone give a mean frequency of 308 cm⁻¹, a zero-point energy of 57.3 meV per atom, and at 298 K an entropy of 21.2 and a heat capacity of 20.4 J/(K·mol of atoms). The lowest gap in the spectrum runs from 479 to 488 cm⁻¹."]}, "run_times": {"this_property": ["r²SCAN single point, 64 runs (spin-polarised): from 37 s (16 atoms, 256 k-points) to 2.0 h (32 atoms, 128 k-points) on 16 vCPUs, summing to 23 h.", "r²SCAN single point, with its SCF unconverged (32 atoms, 128 k-points, spin-polarised): 4.6 min on 16 vCPUs (AMD EPYC).", "PBEsol+U single point, 5 runs (16 atoms, spin-polarised): from 8 s (3×3×3 k-mesh, light settings) to 73 s (200 k-points) on 4 vCPUs (AMD EPYC), summing to 1.9 min.", "PBEsol+U search for the lowest filling of the orbitals, 2 runs (16 atoms, 3×3×3 k-mesh, spin-polarised, light settings): 11 s to 1.9 min each on 4 vCPUs (AMD EPYC).", "PBEsol+U relaxation (16 atoms, 48 k-points, spin-polarised, 6 steps): 43 s on 4 vCPUs (AMD EPYC).", "PBEsol+U single point with band energies, 3 runs (16 atoms, 200 k-points, spin-polarised): from 25 s to 41 s (both of those: bands at 39 k-points) on 16 vCPUs, summing to 97 s.", "PBEsol+U DFPT permittivity and Born charges with their ground state (16 atoms, 5×5×5 k-mesh, 6×6×6 k-mesh for the field's response in a reduced basis, 8×8×8 k-mesh for the sum of the electric susceptibility, spin-polarised): 2.8 min on 16 vCPUs (AMD EPYC).", "phonopy, phonon spectrum and thermal properties from given force constants (8 atoms): 3 s on 4 vCPUs (Intel Xeon).", "Together these used 371 vCPU-hours."]}}